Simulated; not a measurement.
{"formula": "ZnBeSe2", "space_group": "I-42d", "property": "point defect", "of": {"defect": "F on Se's site"}, "method": {"name": "HSE06 supercell at one k-point, with the atoms held where r²SCAN left them after a search in PBEsol, and corrected for its size", "program": "VASP 6.6.1, with our DFT code for the band gap and the permittivities, and pydefect 0.10.1 for the correction", "known_error": "Twenty donors' levels were 0.13 eV from measured ones on average, but the eight deeper than 0.1 eV were 0.3 off and the worst 1.2."}, "notes": ["Charges from +1 to −3 were calculated, in a supercell of 48 atoms whose images lie 10.1 Å apart. There, at one mean-value k-point, away from Γ, VASP relaxed 19 defect structures with PBEsol, and then, with r²SCAN, the best at each charge that the defect held. A relaxation stops, often at its first step in the second functional, once it is predicted to gain under 4 meV more in the first or 8 meV in the second, and that gain is counted. One that runs out of steps may have up to 50 meV left. The size correction (after Kumagai and Oba) uses a static permittivity of 8.6 to 8.7 by axis.", "Only the nearest neighbours are listed, so longer bonds may be left out.", "The remaining notes are on the crystal's structure and ground state.", "The gap in r²SCAN is typically 20 to 30% too narrow, by our tests."], "caution": "Some of these results are doubtful; see the notes after them.", "values": {"host_band_gap_eV": 3.61, "stable_charges": [1, -1], "transition_levels": [{"charges": "+1/-1", "above_valence_band_eV": 2.1, "below_conduction_band_eV": 1.51}]}, "structure": {"cell": {"a": 5.434, "c": 10.711}, "sites": [["Zn", "4a", 0, 0, 0], ["Be", "4b", 0, 0, 0.5], ["Se", "8d", 0.2815, 0.25, 0.125]], "relaxed_in": "r²SCAN", "starting_structure": "a calculated one, made by putting other elements into a structure from the Materials Project or the Crystallography Open Database and relaxing it with the learned potential PET-OMat"}, "ground_state": {"method": "r²SCAN", "program": "our DFT code", "energy_above_hull_meV_per_atom": 10, "magnetic_order": "none"}, "notes_on_the_results": {"notes": ["VASP then ran HSE06 on five of the defect's structures and on the perfect cell, with the atoms held. Those are the states that were stable in r²SCAN or might become so, and the hybrid hasn't tested any other charge. The valence-band top is the perfect cell's highest level, moved by r²SCAN's step from its k-point to the true top, and the gap of 3.6 eV is HSE06's by our DFT code.", "As the Fermi level rises through the gap, the defect's charge goes from +1 to −1. (+1/−1) lies 2.10 eV above the valence-band top and 1.51 eV below the conduction-band bottom. It takes more than one electron at once (negative U), and there the charge 0 lies 0.33 eV higher.", "Counting from the valence-band top, the study from r²SCAN's energies, in the same gap, has (+1/−1) at 1.99 eV.", "At a charge of +1, it has 2 Be at 1.64 Å, where Se had 2 Be at 2.25 Å and 2 Zn at 2.45 Å (of which 2 Zn are now 3.49 to 3.53 Å away), and lies 0.8 Å off the site. At a charge of −1, it has 2 Be at 1.61 Å, where Se had 2 Be at 2.25 Å and 2 Zn at 2.45 Å (of which 2 Zn are now 2.91 to 3.01 Å away), and lies 1.1 Å off the site, and one Zn atom has moved 0.8 Å towards the defect's site.", "HSE06 often makes so wide a gap too narrow, by a few tenths of an eV or, in the widest, by over 2 eV, so levels may lie further from one edge or both than is given, and one just inside the true gap may be missed."]}, "run_times": {"this_property": ["Our DFT code, r²SCAN single point (8 atoms, 75 k-points): 7 s on 4 vCPUs (AMD EPYC).", "Our DFT code, HSE06 single point with band energies (8 atoms, 32 k-points, bands at 1 k-point): 26 s on 16 vCPUs (AMD EPYC).", "Our DFT code, r²SCAN single point with band energies (8 atoms, 147 k-points, bands at 4 k-points): 8 s on 4 vCPUs (AMD EPYC).", "Our DFT code, r²SCAN DFPT Γ-point phonons, permittivity and Born charges with their ground state (8 atoms, 75 k-points, further k-points of its own for the field's response): 17 s on 16 vCPUs (AMD EPYC).", "pydefect, finite-size charge corrections, 24 runs: 2 to 3 s each on 4 vCPUs (AMD EPYC), summing to 55 s.", "Its runs, timed or not, include those on the perfect crystal, and the semilocal search for the defect's structures."]}}